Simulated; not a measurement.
{"formula": "Ta4Ru5Ga", "space_group": "P4/mmm", "property": "Bader charges", "method": {"name": "r²SCAN, with Bader's analysis of the density", "program": "our DFT code", "known_error": "In our tests on over 100 crystals, our DFT code's and VASP's mean charges of an element differed by 0.01 e in the median, and by about 0.3 e at most, in perchlorates, where our DFT code's match a calculation with all the electrons."}, "notes": ["Sites are numbered by element in the order of the structure's list, and are given only where an element's atoms differ by 0.05 e or more.", "A Bader charge is not an oxidation state: in a salt it's usually smaller, and in an alloy it also counts how the atoms share the space.", "Our own script averages the atoms' charges, and gives any maximum of the density on a bond between two like atoms of a non-metal or metalloid to those atoms.", "Electrons between the atoms, as in an electride, count as an atom's unless the density has a maximum there.", "The values leave out spin–orbit coupling."], "caution": "The crystal's structure or ground state is in some doubt; see the notes after the results.", "values": {"mean_charges_e": {"Ta": 1.25, "Ru": -1.08, "Ga": 0.43}, "charges_of_unlike_sites_e": {"Ta1": 1.17, "Ta2": 1.33, "Ru1": -1.18, "Ru2": -1.19, "Ru3": -0.92}, "mean_basin_volumes_Å3": {"Ta": 13.2, "Ru": 17.7, "Ga": 11.7}}, "structure": {"cell": {"a": 3.079, "c": 16.138}, "sites": [["Ta", "2g", 0, 0, 0.1046], ["Ta", "2g", 0, 0, 0.3108], ["Ru", "1c", 0.5, 0.5, 0], ["Ru", "2h", 0.5, 0.5, 0.2126], ["Ru", "2h", 0.5, 0.5, 0.4067], ["Ga", "1b", 0, 0, 0.5]], "relaxed_in": "r²SCAN", "starting_structure": "a calculated one from the Alexandria database"}, "ground_state": {"method": "r²SCAN", "program": "our DFT code", "energy_above_hull_meV_per_atom": 89, "magnetic_order": "ferromagnetic", "kind_of_order_is_decided_in_this_method": false}, "notes_on_the_results": {"notes": ["The remaining notes are on the crystal's structure and ground state.", "The magnetic order is undecided, since the lowest states are too close to rank with confidence. DFT often gives a metal weak moments that the real one lacks, so this one's may not be real."]}, "run_times": {"this_property": ["Our DFT code, r²SCAN single point with Bader charges (10 atoms, 576 k-points, spin-polarised): 77 s on 4 vCPUs (AMD EPYC)."]}}